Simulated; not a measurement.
{"formula": "CaPd2P2", "space_group": "I4/mmm", "property": "dilute substitutional solute", "of": {"solute": "Cu"}, "method": {"name": "r²SCAN supercell, relaxed in a fixed cell and corrected for its strain", "program": "dft", "known_error": "In pure non-magnetic metals, plain r²SCAN missed 22 measured heats of solution by 0.13 eV on average and up to 0.5, 32 changes of volume by 0.6 Å³ and up to 3.8, with transition metals' the worst, and 18 bindings with a vacancy by 0.07 eV and up to 0.2, and all three heats at saturation were 0.3 to 0.7 eV too high; no compound was checked."}, "notes": ["One atom of Cu took the place of one of Pd or P or Ca in a supercell of 50 atoms that repeats every 9.3 Å, and the atoms were relaxed in the fixed cell. Each of three unlike sites was calculated."], "caution": "Some of these results are doubtful; see the notes after them.", "values": {"replaces": "Pd", "heat_of_solution_from_its_element_eV": -0.09, "chemical_potential_of_the_replaced_atom_for_that_heat_from_its_element_eV": -0.71, "heat_of_solution_at_saturation_eV": 0.04, "change_of_volume_Å3_per_solute_atom": -2.6}, "structure": {"cell": {"a": 4.143, "c": 9.705}, "sites": [["Ca", "2a", 0, 0, 0], ["Pd", "4d", 0, 0.5, 0.25], ["P", "4e", 0, 0, 0.3884]], "relaxed_in": "r²SCAN", "starting_structure": "a calculated one from the Materials Project"}, "ground_state": {"method": "r²SCAN", "program": "dft", "energy_above_hull_meV_per_atom": 0, "magnetic_order": "none"}, "notes_on_the_results": {"notes": ["Its heat of solution on Pd is −0.09 eV, counted from fcc Cu (space group Fm-3m), so dissolving it gives off heat. That is for the growth of the host that favours the solute most, with a chemical potential, counted from the element at 0 K, of −0.71 eV for Pd, in equilibrium with solid PdP₂ from the Materials Project and solid Ca₂Pd₃P₃ (structure by analogy). The heat would be 0.71 eV on P and 1.34 eV on Ca, in the growth that favours each. So those differences needn't be site preferences. The Cu prefers the site of Pd to that of P by 0.87 eV where the host is grown poorest in Pd, and the site of Pd to that of P by 0.66 eV where it is poorest in P or Ca. At saturation the heat on Pd is 0.04 eV, with chemical potentials, counted from the elements at 0 K, of −0.06 eV for Cu and −0.64 eV for Pd, in equilibrium with solid PdP₂ from the Materials Project, solid CaCu₄P₂ from the Materials Project and solid CaCuP from the Materials Project. The higher the heat at saturation, the less dissolves.", "With the Cu on Pd, relaxing moves the nearest atoms: 4 P by 0.06 Å inwards; 4 Pd by 0.01 Å inwards. The Cu stays on the site, and as nearest neighbours has 4 P at 2.41 Å and 4 Pd at 2.92 Å. By the cell's stress and the host's bulk modulus, each atom of Cu would shrink the crystal by 2.6 Å³, or 16% of a mean atom's volume. The Cu has next to no moment.", "On P the Cu would change the volume by +1.6 Å³, and has 1 P at 2.17 Å and 4 Pd at 2.59 Å. On Ca it would change the volume by −2.4 Å³, ends 1.27 Å off the site, and has 4 P at 2.47 Å and 2 Pd at 2.63 Å.", "No site between the atoms was calculated. Each cell was relaxed again after the Cu had been pushed 0.3 Å off its place, so that no symmetry could hold it. That lowered the cell's energy by 0.37 eV for the lone Cu on Ca, and the results above are for that form. A lower form may still have been missed. Zero-point motion and the entropy of vibrations are left out.", "The remaining notes are on the crystal's structure and ground state.", "Learned potentials relaxed some other structures of this formula and put them higher, and DFT didn't calculate them, so one may still be lower."]}, "run_times": {"this_property": ["Choice of a supercell: 3 s on 16 vCPUs (AMD EPYC).", "r²SCAN single point, 11 runs: from 20 s (5 atoms, 2,000 k-points) to 3.7 min (50 atoms, 200 k-points) on 16 vCPUs (AMD EPYC), summing to 19 min.", "r²SCAN relaxation in a fixed cell, 10 runs (50 atoms, 3×3×3 k-mesh): from 31 s (4 steps) to 1.7 min (8 steps) on 16 vCPUs (AMD EPYC), summing to 9.8 min.", "Together these used 7.6 vCPU-hours.", "Its runs, timed or not, include those on the perfect crystal, but not any shared ones behind its elements' energies and its competing phases."]}}